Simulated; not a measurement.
{"formula": "Sn(PO4)(OH)", "space_group": "P-1", "property": "Bader charges", "method": {"name": "r²SCAN, with Bader's analysis of the density", "program": "our DFT code", "known_error": "In our tests on over 100 crystals, our DFT code's and VASP's mean charges of an element differed by 0.01 e in the median, and by about 0.3 e at most, in perchlorates, where our DFT code's match a calculation with all the electrons."}, "notes": ["Sites are numbered by element in the order of the structure's list, and are given only where an element's atoms differ by 0.05 e or more.", "A Bader charge is not an oxidation state: in a salt it's usually smaller, and in an alloy it also counts how the atoms share the space.", "Our own script averages the atoms' charges, and gives any maximum of the density on a bond between two like atoms of a non-metal or metalloid to those atoms.", "The values leave out spin–orbit coupling.", "The remaining notes are on the crystal's structure and ground state.", "The gap in r²SCAN is typically 20 to 30% too narrow, by our tests."], "structure": {"cell": {"a": 5.286, "b": 5.315, "c": 7.49, "alpha": 106.47, "beta": 108.16, "gamma": 98.58}, "sites": [["Sn", "1a", 0, 0, 0], ["Sn", "1h", 0.5, 0.5, 0.5], ["H", "2i", 0.14, 0.5189, 0.1903], ["P", "2i", 0.406, 0.0716, 0.7387], ["O", "2i", 0.1552, 0.3651, 0.237], ["O", "2i", 0.2686, 0.153, 0.8904], ["O", "2i", 0.2741, 0.8266, 0.1503], ["O", "2i", 0.3199, 0.7625, 0.6368], ["O", "2i", 0.3243, 0.2102, 0.5842]], "relaxed_in": "r²SCAN", "starting_structure": "a calculated one from the Materials Project"}, "values": {"mean_charges_e": {"Sn": 2.73, "H": 0.64, "P": 3.9, "O": -1.46}, "charges_of_unlike_sites_e": {"O1": -1.27, "O2": -1.51, "O3": -1.5, "O4": -1.5, "O5": -1.5}, "mean_basin_volumes_Å3": {"Sn": 9.5, "H": 1.8, "P": 2.7, "O": 15.7}}, "ground_state": {"method": "r²SCAN", "program": "our DFT code", "energy_above_hull_meV_per_atom": 9, "magnetic_order": "none"}, "notes_on_the_results": {"notes": ["The remaining notes are on the crystal's structure and ground state.", "The crystal lies 9 meV per atom above another structure of this formula, one built by analogy with a form of HSiPO₅, in space group P2_1/c."]}, "run_times": {"this_property": ["Our DFT code, r²SCAN single point with Bader charges (16 atoms, 245 k-points): 13 s on 16 vCPUs (Intel Xeon)."]}}